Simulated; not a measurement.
{"formula": "Ca2Zr3O8", "space_group": "C2/m", "property": "point defect", "of": {"defect": "Ca on Zr's site", "site": ["Zr", "2a", 0, 0, 0]}, "method": {"name": "DD-RSH-CAM supercell at one k-point, with the atoms held where r²SCAN left them after a search in PBEsol, and corrected for its size", "program": "VASP 6.6.1, with our DFT code for the band gap and the permittivities, and pydefect 0.10.1 for the correction"}, "notes": ["VASP then ran DD-RSH-CAM on four of the defect's structures and on the perfect cell, with the atoms held. Those are the states that were stable in r²SCAN or might become so, and the hybrid hasn't tested any other charge. The valence-band top is the perfect cell's highest level, moved by r²SCAN's step from its k-point to the true top, and the gap of 7.0 eV is DD-RSH-CAM's by our DFT code. DD-RSH-CAM's share of exact exchange falls from 100% at short range to 27% at long range, which is the inverse of the crystal's electronic permittivity, and is half way between at 0.3 Å. Where a band edge is made of d levels whose shell isn't full, DD-RSH-CAM's gap can be far too wide: by 1 to 3 eV in the monoxides from MnO to NiO (Liu et al., 2020, J. Phys.: Condens. Matter 32, 015502). In our tests it is 0.7 eV too wide in TiO₂, whose shell is empty, and in LiCoO₂, whose cobalt has no moment, it is 6.5 eV where HSE06 gives 4.2.", "This Ca has no valence electron left to give once the defect's charge is −2, so at 0 the further holes are on the host's atoms. Only the nearest neighbours are listed, so longer bonds may be left out.", "The remaining notes are on the crystal's structure and ground state.", "The gap in r²SCAN is typically 20 to 30% too narrow, by our tests."], "caution": "Some of these results are doubtful; see the notes after them.", "values": {"host_band_gap_eV": 7.02, "stable_charges": [0, -2], "transition_levels": [{"charges": "0/-2", "above_valence_band_eV": 2.49, "below_conduction_band_eV": 4.53}]}, "structure": {"cell": {"a": 11.301, "b": 6.514, "c": 5.422, "beta": 111.2}, "sites": [["Ca", "4i", 0.2799, 0, 0.849], ["Zr", "2a", 0, 0, 0], ["Zr", "4h", 0, 0.2639, 0.5], ["O", "4i", 0.1017, 0, 0.4138], ["O", "4i", 0.3968, 0, 0.5687], ["O", "8j", 0.1109, 0.2185, 0.8974]], "relaxed_in": "r²SCAN", "starting_structure": "a calculated one from the Open Quantum Materials Database"}, "ground_state": {"method": "r²SCAN", "program": "our DFT code", "energy_above_hull_meV_per_atom": 59, "magnetic_order": "none"}, "notes_on_the_results": {"notes": ["Charges from +2 to −2 were calculated, in a supercell of 65 atoms whose images lie 9.7 Å apart. There, at one mean-value k-point, away from Γ, VASP relaxed 15 defect structures with PBEsol, and then, with r²SCAN, the best at each charge that the defect held. A relaxation stops, often at its first step in the second functional, once it is predicted to gain under 4 meV more in the first or 8 meV in the second, and that gain is counted. One that runs out of steps may have up to 50 meV left. The size correction (after Kumagai and Oba) uses a static permittivity of 10.7 to 19.2 by axis. Of two sites it is on the one that is lowest at a charge of −2, by 0.06 eV in PBEsol. Its other charges were started only there, and on another site its levels may differ.", "As the Fermi level rises through the gap, the defect's charge goes from 0 to −2. (0/−2) lies 2.49 eV above the valence-band top and 4.53 eV below the conduction-band bottom. It takes more than one electron at once (negative U), and there the charge −1 lies 0.14 eV higher. No positive state was found to be stable in the gap.", "Counting from the valence-band top, the study from r²SCAN's energies, in HSE06's gap of 5.4 eV, has (0/−1) unsettled at 0.98 eV; (−1/−2) at 1.39 eV. That puts (−1/−2) 4.00 eV below HSE06's conduction-band bottom. That study's energy at a charge of −1 isn't plain r²SCAN's, whose self-interaction tends to spread a carrier. The trapped hole's energy is taken from its orbital, as calculated in the same structure without that carrier.", "At a charge of −2, it has 6 O at 2.29 Å, where Zr had 6 O at 2.11 Å. At a charge of 0, it has 6 O at 2.18 to 2.40 Å, where Zr had 6 O at 2.11 Å, and lies 0.5 Å off the site, and 2 O atoms have moved 0.7 Å off their sites, and two O have formed a bond of 1.51 Å.", "At a charge of 0, DD-RSH-CAM leaves a force of 0.9 eV/Å, net of any in the perfect cell, on an atom, so that state might gain up to some tenths of an eV by relaxing. With self-interaction taken out, the study in r²SCAN traps a hole 1.39 eV from the valence-band top, at a charge of −1. Methods can differ by half an eV or more on such a carrier, even on one structure.", "The remaining notes are on the crystal's structure and ground state.", "Learned potentials relaxed some other structures of this formula and put them higher, and DFT didn't calculate them, so one may still be lower."], "on_the_method": {"known_error": "This sort of defect wasn't checked systematically, but donors' levels deeper than 0.1 eV were 0.4 eV from measured ones on average, and anion vacancies' 0.2 eV."}}, "run_times": {"this_property": ["Our DFT code, r²SCAN DFPT permittivity and Born charges with their ground state (13 atoms, 60 k-points, further k-points of its own for the field's response): 19 s on 4 vCPUs (AMD EPYC 9R45).", "Our DFT code, RPA@r²SCAN dielectric matrix at one q-point with its ground state (13 atoms, 4 k-points, 776 empty bands, 150 eV screening cutoff): 12 s on 16 vCPUs (AMD EPYC).", "Our DFT code, DD-RSH-CAM single point (13 atoms, 30 k-points): 22 s on 16 vCPUs (AMD EPYC).", "Our DFT code, DD-RSH-CAM's screened stand-in single point with band energies (13 atoms, 30 k-points, bands at 6 k-points): 47 s on 16 vCPUs (Intel Xeon).", "Our DFT code, r²SCAN single point (13 atoms, 60 k-points): 6 s on 4 vCPUs (Intel Xeon Platinum 8488C).", "Our DFT code, HSE06 single point with band energies (13 atoms, 30 k-points, bands at 6 k-points): 40 s on 16 vCPUs (AMD EPYC).", "Our DFT code, r²SCAN single point with band energies (13 atoms, 135 k-points, bands at 4 k-points): 13 s on 4 vCPUs (Intel Xeon 6975P-C).", "Our DFT code, r²SCAN DFPT Γ-point phonons, permittivity and Born charges with their ground state (13 atoms, 60 k-points, further k-points of its own for the field's response): 16 s on 16 vCPUs (AMD EPYC).", "pydefect, finite-size charge corrections, 24 runs: 2 to 4 s each on 4 vCPUs, summing to 58 s.", "Its runs, timed or not, include those on the perfect crystal, and the semilocal search for the defect's structures."]}}